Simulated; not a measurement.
{"formula": "C4H7CdIN2OS2", "space_group": "P2_1/c", "property": "Bader charges", "method": {"name": "r²SCAN+rVV10, with Bader's analysis of the density", "program": "our DFT code", "known_error": "In our tests on over 100 crystals, our DFT code's and VASP's mean charges of an element differed by 0.01 e in the median, and by about 0.3 e at most, in perchlorates, where our DFT code's match a calculation with all the electrons."}, "notes": ["Sites are numbered by element in the order of the structure's list, and are given only where an element's atoms differ by 0.05 e or more.", "A Bader charge is not an oxidation state: in a salt it's usually smaller, and in an alloy it also counts how the atoms share the space.", "Our own script averages the atoms' charges, and gives any maximum of the density on a bond between two like atoms of a non-metal or metalloid to those atoms.", "The values leave out spin–orbit coupling.", "The remaining notes are on the crystal's structure and ground state.", "The gap in r²SCAN+rVV10 is typically 20 to 30% too narrow, by our tests.", "With spin–orbit coupling a gap in r²SCAN+rVV10 is usually too narrow, so it needn't be nearer the real one than the gap without."], "caution": "The crystal's structure or ground state is in some doubt; see the notes after the results.", "structure": {"cell": {"a": 4.149, "b": 19.892, "c": 12.145, "beta": 97.46}, "sites": [["Cd", "4e", 0.2418, 0.1217, 0.3648], ["C", "4e", 0.0649, 0.6132, 0.5849], ["C", "4e", 0.1967, 0.1994, 0.8202], ["C", "4e", 0.2183, 0.5466, 0.6178], ["C", "4e", 0.2222, 0.5446, 0.9203], ["O", "4e", 0.0873, 0.1372, 0.821], ["N", "4e", 0.2102, 0.0111, 0.3898], ["N", "4e", 0.3322, 0.2132, 0.7303], ["H", "4e", 0.0392, 0.5106, 0.6401], ["H", "4e", 0.1244, 0.1094, 0.9864], ["H", "4e", 0.3347, 0.1778, 0.6705], ["H", "4e", 0.241, 0.6508, 0.5656], ["H", "4e", 0.3257, 0.5264, 0.5473], ["H", "4e", 0.4299, 0.2409, 0.2189], ["H", "4e", 0.4097, 0.5516, 0.6878], ["S", "4e", 0.1672, 0.2463, 0.4262], ["S", "4e", 0.2372, 0.6231, 0.9617], ["I", "4e", 0.3327, 0.6227, 0.3062]], "relaxed_in": "r²SCAN+rVV10", "starting_structure": "a measured one from the Crystallography Open Database"}, "values": {"mean_charges_e": {"Cd": 1.06, "C": 0.51, "O": -1.15, "N": -1.34, "H": 0.17, "S": 0.04, "I": -0.51}, "charges_of_unlike_sites_e": {"C1": 0.4, "C2": 1.04, "C3": -0.01, "C4": 0.61, "N1": -1.39, "N2": -1.3, "H1": 0.04, "H2": 0.05, "H3": 0.47, "H4": 0.06, "H5": 0.02, "H6": 0.48, "H7": 0.04, "S1": -0.03, "S2": 0.11}, "mean_basin_volumes_Å3": {"Cd": 17.4, "C": 8.8, "O": 13.7, "N": 18.4, "H": 5.7, "S": 28.1, "I": 46.9}}, "ground_state": {"method": "r²SCAN+rVV10", "program": "our DFT code", "energy_above_hull_meV_per_atom": 207, "magnetic_order": "none"}, "notes_on_the_results": {"notes": ["The remaining notes are on the crystal's structure and ground state.", "The crystal's relaxation moved far from the starting structure.", "Its volume ends 5% smaller than in the measured structure from which it began. The calculation leaves out thermal and zero-point expansion.", "The ground state's band edges weren't searched for again with spin–orbit coupling, so its gap with that may be too wide."]}, "run_times": {"this_property": ["Our DFT code, r²SCAN+rVV10 single point with Bader charges (72 atoms, 42 k-points): 88 s on 16 vCPUs (AMD EPYC)."]}}